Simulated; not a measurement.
{"formula": "Hg5Se4S", "space_group": "R3m", "property": "pair of antisites", "of": {"defect": "S and Se on each other's sites", "charge": 0}, "method": {"name": "r²SCAN+rVV10 supercell, relaxed in a fixed cell", "program": "dft", "known_error": "It wasn't checked against measurement; in our tests larger cells changed it by up to 0.52 eV, and may change it by more where the two atoms aren't neighbours or leave their sites."}, "notes": ["Two nearby atoms of unlike elements, from among S and Se, were exchanged in a supercell of 70 atoms that repeats every 11.4 Å, and all atoms were relaxed in the fixed cell.", "An element's sites are numbered in the order in which the structure lists them.", "The values leave out spin–orbit coupling."], "caution": "The crystal's structure or ground state is in some doubt; see the notes after the results.", "values": {"energy_to_exchange_two_nearby_atoms_eV": -0.06}, "structure": {"cell": {"a": 4.307, "c": 52.844}, "sites": [["Hg", "3a", 0, 0, 0], ["Hg", "3a", 0, 0, 0.1977], ["Hg", "3a", 0, 0, 0.3956], ["Hg", "3a", 0, 0, 0.5987], ["Hg", "3a", 0, 0, 0.7966], ["Se", "3a", 0, 0, 0.1475], ["Se", "3a", 0, 0, 0.5485], ["Se", "3a", 0, 0, 0.7464], ["Se", "3a", 0, 0, 0.9495], ["S", "3a", 0, 0, 0.3473]], "relaxed_in": "r²SCAN+rVV10", "starting_structure": "a calculated one from the Alexandria database"}, "ground_state": {"method": "r²SCAN+rVV10", "program": "dft", "energy_above_hull_meV_per_atom": 32, "magnetic_order": "none"}, "notes_on_the_results": {"notes": ["The cheapest pair is S–Se4 (4.22 Å), whose exchange takes −0.06 eV. Since that is below zero, the crystal is lower with some atoms exchanged than in this order.", "The mean distance to the atoms that were nearest to each site goes from 2.58 to 2.68 Å with Se on S's site (4 Hg) and from 2.66 to 2.56 Å with S on Se4's site (4 Hg).", "A learned potential (PET-OMat) gave DFT its first guesses, and found no other low minimum by pushing the atoms around this pair, leaving aside any in which it goes back. Also relaxed: S–Se3 (4.28 Å), at the same energy; S–Se1 (7.48 Å), at the same energy; S–Se2 (7.41 Å), 0.01 eV higher. The relaxation kept any symmetry that the pair has, which may be all that stops its atoms from going back.", "The remaining notes are on the crystal's structure and ground state.", "The ground state's bands, in r²SCAN+rVV10, touch or overlap only slightly, and that functional can close a real gap."]}, "run_times": {"this_property": ["The learned potential PET-OMat, relaxations of a supercell with an antisite pair (70 atoms, 4 defect positions): 40 s on 16 vCPUs (AMD EPYC).", "r²SCAN+rVV10 relaxation in a fixed cell, 5 runs (70 atoms, 12 k-points): from 1.9 min (2 steps) to 3.3 min (4 steps) on 16 vCPUs (Intel Xeon), summing to 13 min.", "r²SCAN+rVV10 single point, 2 runs (10 atoms): 36 s (84 k-points) and 4.3 min (525 k-points) on 4 vCPUs (Intel Xeon 6975P-C).", "r²SCAN+rVV10 single point, 5 runs (70 atoms, 75 k-points): 3.2 to 15 min each on 16 vCPUs, summing to 50 min.", "Together these used 18 vCPU-hours.", "Its runs, timed or not, include those on the perfect crystal."]}}